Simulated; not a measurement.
{"formula": "Hf2Cu3", "space_group": "I4/mmm", "property": "plasma frequency and Fermi velocity", "method": {"name": "r²SCAN", "program": "The DFT code and BoltzTraP2 26.3.1", "known_error": "In our tests on 28 metals, its plasma frequencies missed the measured ones by 13% in the median and were mostly too high, most of all in the magnets Fe and FeSn, at 1.7 and 2.6 times the measured."}, "notes": ["BoltzTraP2 interpolated the bands from 330 irreducible k-points. The sums over the Fermi surface are at 300 K, without spin–orbit coupling. The plasma frequency is Drude's, unscreened. All electrons are taken to have one mean free path λ, which isn't calculated. Correlations that make electrons heavier are left out.", "These are the figures of the magnetic order that is given, and can change much with that order."], "caution": "The crystal's structure or ground state is in some doubt; see the notes after the results.", "values": {"plasma_frequency_eV": 2.95, "rms_fermi_velocity_1e5_m_per_s": 3.33, "resistivity_times_mean_free_path_1e-16_ohm_m2": 20.4, "lowest_plasma_frequency_eV": 2.05, "highest_plasma_frequency_eV": 3.31, "resistivity_times_mean_free_path_along_best_axis_1e-16_ohm_m2": 16.4, "resistivity_times_mean_free_path_along_worst_axis_1e-16_ohm_m2": 39.7}, "structure": {"cell": {"a": 3.217, "c": 15.054}, "sites": [["Hf", "4e", 0, 0, 0.393], ["Cu", "2a", 0, 0, 0], ["Cu", "4e", 0, 0, 0.2099]], "relaxed_in": "r²SCAN", "starting_structure": "a calculated one from the Alexandria database"}, "ground_state": {"method": "r²SCAN", "program": "dft", "energy_above_hull_meV_per_atom": 67, "magnetic_order": "antiferromagnetic", "kind_of_order_is_decided_in_this_method": false}, "notes_on_the_results": {"notes": ["The plasma frequency is 3.31 eV in the ab plane and 2.05 along c, with a root mean square of 2.95. On their own k-mesh, these sums have 0.47 states per eV and atom at the Fermi level.", "The resistivity times λ is 16.4 × 10⁻¹⁶ Ω m² in the ab plane and 39.7 along c, with a harmonic mean of 20.4.", "The remaining notes are on the crystal's structure and ground state.", "Another structure of this formula, one built by analogy with a form of Ti₂Cu₃, in space group P4/nmm, lies 23 meV per atom below the crystal.", "The magnetic order is undecided, since the lowest states are too close to rank with confidence. DFT often gives a metal weak moments that the real one lacks, so this one's may not be real."]}, "run_times": {"this_property": ["r²SCAN single point with band energies, 5 runs (10 atoms, 576 k-points, spin-polarised): from 22 s (bands at 63 k-points) to 63 s (bands at 320 k-points) on 16 vCPUs, summing to 2.9 min.", "BoltzTraP2, band interpolation and Boltzmann transport, 3 runs (10 atoms, 14 bands): from 5 s (63 irreducible k-points) to 7 s (330 irreducible k-points) on 4 vCPUs (AMD EPYC), summing to 17 s.", "Together these used 48 vCPU-minutes."]}}